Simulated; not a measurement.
{"series": "Capture at the levels of Rh_Ga in β-Ga₂O₃", "what_changes": "the charge", "about": "These values are gathered from the members' own records, and the series may have further members that aren't given here. A pair of members is compared in the methods that have both. The methods disagree on it if two put it in opposite orders, each by more than any stated margin, and it's otherwise too close to tell if one is within that margin. Signs are counted likewise. A percentage is null where the mean size is within the margin. Agreement between methods doesn't show that they're right.", "quantities": [{"quantity": "the level above the valence band, in eV", "methods_and_checks": ["DFT, in supercells of 120 to 224 sites, with the screened hybrid HSE06, r²SCAN with 1/ε∞ of exact exchange (DD-r²SCAN), the middle-range hybrid HISS and plain r²SCAN. Each has its own band edges and its own curves, along the line between the two charges' minima. A small v is a vacancy. HSE06's levels passed their lab check, missing 55 measured ones, mostly in Si, Ge and GaN, by 0.13 eV on average (10% of the gap), while HISS's and r²SCAN's failed it. HSE06's differences within a host missed by 0.14 eV, nearly their own mean size, its only three in oxides were about 0.4 eV too shallow, and no gate oxide or silicon nitride was checked."], "members": [{"member": "(+2/+1)", "note": "It lies on site 2 of Ga's 2 kinds (6 O at a mean 2.00 Å in the crystal). It's outside the gap in r²SCAN.", "HSE06": 0.32, "DD-r²SCAN": 0.82, "HISS": 0.5, "r²SCAN": -0.07}, {"member": "(+1/0)", "note": "It lies on site 2 of Ga's 2 kinds (6 O at a mean 2.00 Å in the crystal).", "HSE06": 1.52, "DD-r²SCAN": 2.08, "HISS": 1.85, "r²SCAN": 0.98}], "agreement": {"margin": 0.03, "all methods": {"on_each_pair's_order": {"disagree": 0}}, "DD-r²SCAN against HSE06": {"on_each_member's_sign": {"agree": 2, "disagree": 0}, "on_each_pair's_order": {"disagree": 0}, "mean_difference": 0.53, "mean_absolute_difference_as_percent_of_the_mean_size": 57.6, "mean_absolute_difference_in_changes_between_members_as_percent_of_their_mean_size": 5.0}, "HISS against HSE06": {"on_each_member's_sign": {"agree": 2, "disagree": 0}, "on_each_pair's_order": {"disagree": 0}, "mean_difference": 0.255, "mean_absolute_difference_as_percent_of_the_mean_size": 27.7, "mean_absolute_difference_in_changes_between_members_as_percent_of_their_mean_size": 12.5}, "r²SCAN against HSE06": {"on_each_pair's_order": {"disagree": 0}, "mean_difference": -0.465, "mean_absolute_difference_as_percent_of_the_mean_size": 50.5, "mean_absolute_difference_in_changes_between_members_as_percent_of_their_mean_size": 12.5}}}, {"quantity": "the mean of the two charges' relaxation energies, in eV", "methods_and_checks": ["DFT, in supercells of 120 to 224 sites, with the screened hybrid HSE06, r²SCAN with 1/ε∞ of exact exchange (DD-r²SCAN), the middle-range hybrid HISS and plain r²SCAN. Each has its own band edges and its own curves, along the line between the two charges' minima. A small v is a vacancy. These missed their lab check: 20 in HSE06, mostly in GaN, were too large by 0.17 eV on average (53% of their mean), as an offset and not a factor, though changes within a host were good to 28%."], "members": [{"member": "(+2/+1)", "note": "It lies on site 2 of Ga's 2 kinds (6 O at a mean 2.00 Å in the crystal).", "HSE06": 0.7, "DD-r²SCAN": 0.76, "HISS": 0.81, "r²SCAN": 0.55}, {"member": "(+1/0)", "note": "It lies on site 2 of Ga's 2 kinds (6 O at a mean 2.00 Å in the crystal).", "HSE06": 0.76, "DD-r²SCAN": 0.8, "HISS": 0.83, "r²SCAN": 0.68}], "agreement": {"margin": 0.03, "all methods": {"on_each_member's_sign": {"agree": 2, "disagree": 0}, "on_each_pair's_order": {"agree": 0, "disagree": 0}}, "DD-r²SCAN against HSE06": {"on_each_member's_sign": {"agree": 2, "disagree": 0}, "on_each_pair's_order": {"disagree": 0}, "mean_difference": 0.05, "mean_absolute_difference_as_percent_of_the_mean_size": 6.8, "mean_absolute_difference_in_changes_between_members_as_percent_of_their_mean_size": 33.3}, "HISS against HSE06": {"on_each_member's_sign": {"agree": 2, "disagree": 0}, "on_each_pair's_order": {"agree": 0, "disagree": 0}, "mean_difference": 0.09, "mean_absolute_difference_as_percent_of_the_mean_size": 12.3, "mean_absolute_difference_in_changes_between_members_as_percent_of_their_mean_size": 66.7}, "r²SCAN against HSE06": {"on_each_member's_sign": {"agree": 2, "disagree": 0}, "on_each_pair's_order": {"disagree": 0}, "mean_difference": -0.115, "mean_absolute_difference_as_percent_of_the_mean_size": 15.8, "mean_absolute_difference_in_changes_between_members_as_percent_of_their_mean_size": 116.7}}}, {"quantity": "the classical barrier to capturing a hole, in eV, where the level is in the gap and the curves give one under 2.5", "methods_and_checks": ["DFT, in supercells of 120 to 224 sites, with the screened hybrid HSE06, r²SCAN with 1/ε∞ of exact exchange (DD-r²SCAN), the middle-range hybrid HISS and plain r²SCAN. Each has its own band edges and its own curves, along the line between the two charges' minima. A small v is a vacancy. These missed their lab check: half of 16 in HSE06 were 0.12 to 2.3 eV where the measured activation energy is under 0.09, so a high one doesn't show that the real capture is slow."], "members": [{"member": "(+2/+1)", "note": "It lies on site 2 of Ga's 2 kinds (6 O at a mean 2.00 Å in the crystal).", "HSE06": 0.05, "DD-r²SCAN": 0.0, "HISS": 0.03}, {"member": "(+1/0)", "note": "It lies on site 2 of Ga's 2 kinds (6 O at a mean 2.00 Å in the crystal). r²SCAN's rests on an extended curve.", "r²SCAN": 0.04}]}]}